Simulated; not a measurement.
{"formula": "Ta2CAs", "space_group": "R3m", "property": "electric field gradients and quadrupole couplings", "method": {"name": "r²SCAN", "program": "dft", "known_error": "In our tests on 74 crystals, 83 quadrupole couplings of various elements lay typically 10% from the measured ones, and within 25% four times in five, though small ones can be far off."}, "notes": ["The gradients are for atoms at rest. Vzz is the tensor's principal value of largest size. A coupling is the size of eQVzz/h, for the isotope's tabulated quadrupole moment Q (Stone, IAEA, INDC(NDS)-0833, 2021). A site's number counts its element's sites in the structure's order.", "Spin–orbit coupling is left out, which can move the gradients at and beside Ta. In our tests it moved some heavy elements' by next to nothing, and Bi's in Bi₂Se₃ by over half."], "caution": "Some of these results are doubtful; see the notes after them.", "structure": {"cell": {"a": 3.289, "c": 18.085}, "sites": [["Ta", "3a", 0, 0, 0], ["Ta", "3a", 0, 0, 0.2052], ["C", "3a", 0, 0, 0.6008], ["As", "3a", 0, 0, 0.7694]], "relaxed_in": "r²SCAN", "starting_structure": "a calculated one from the Alexandria database"}, "values": {"sites": {"Ta1": {"Vzz_1e21_V_per_m2": 4.88, "asymmetry": 0.0, "isotope": "181Ta", "quadrupole_coupling_size_MHz": 374, "highest_NQR_line_MHz": 80.2}, "Ta2": {"Vzz_1e21_V_per_m2": 3.64, "asymmetry": 0.0, "isotope": "181Ta", "quadrupole_coupling_size_MHz": 279, "highest_NQR_line_MHz": 59.8}, "C": {"Vzz_1e21_V_per_m2": 0.02}, "As": {"Vzz_1e21_V_per_m2": -0.45, "asymmetry": 0.0, "Vzz_axis": "along c", "isotope": "75As", "quadrupole_coupling_size_MHz": 3.38, "highest_NQR_line_MHz": 1.69}}}, "ground_state": {"method": "r²SCAN", "program": "dft", "energy_above_hull_meV_per_atom": 64, "magnetic_order": "none"}, "notes_on_the_results": {"notes": ["By Löwdin's projections, As's p orbital along the axis of Vzz holds 1.27 electrons, and the two across it 1.24 each on average. These counts move charge from anions to cations, so they compare only between sites with like neighbours, and to about 0.03 electron. In our tests an imbalance of under 0.2 electron followed the gradient poorly.", "At Ta1, Ta2 and C, a coarser mesh of k-points may change the gradient by up to a quarter, or by 0.04 × 10²¹ V/m² where it is small.", "At C the asymmetry comes out as 0.00. Only Vzz is given as a value, and it shows only that the gradient is near zero, since in a metal so small a one may be mostly the k-mesh's noise.", "The remaining notes are on the crystal's structure and ground state.", "The crystal lies 64 meV per atom above another structure of this formula, one built by analogy with a form of Nb₂CAs, in space group P6_3/mmc."]}, "run_times": {"this_property": ["r²SCAN single point with electric field gradients, 2 runs (4 atoms): 14 s (8,000 k-points) and 21 s (19,652 k-points) on 16 vCPUs (AMD EPYC).", "r²SCAN single point (4 atoms, 4,000 k-points): 27 s on 4 vCPUs (AMD EPYC).", "Together these used 11 vCPU-minutes."]}}